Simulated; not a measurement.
{"formula": "Na2HfTe3", "space_group": "C2/m", "property": "orbital make-up of the electronic states", "method": {"name": "r²SCAN+rVV10, with Löwdin's projections of the states", "program": "our DFT code", "known_error": "In our tests on 61 crystals, our DFT code and VASP agreed within 0.05 eV on a centre and 1 point on a share nine times in ten, but another choice of orbitals often changes a share by 10 to 60% of itself, and typically moves a centre by 0.1 eV, or by 0.3 for an early metal's d and 0.7 for a metal's p."}, "notes": ["Our DFT code projects the states on free atoms' orbitals, made orthogonal by Löwdin's method, and our own script averages over energy, so counts and shares are approximate.", "A shell's centre is the mean energy of the middle 80% of its filled states, over all its element's atoms, and its marks are the means around their 10% and 90% points. Its count includes its share of the bonds, so a formally empty shell has one too.", "Energies are from the valence-band top, and states are counted down to −17 eV. A shell may have gaps between its marks, so its centre is a mean and needn't be a level. Weight in a distant band can pull a mark far out, and the centre too.", "The shares of the highest filled and the lowest empty state are means over any states that are degenerate with them. Those within 0.3 eV can differ, since a flatter band nearby can outweigh that state.", "The rest of the states lies in shells that aren't named, such as most elements' outer s, or in no orbital, as between the atoms. Most metals' empty p shells aren't projected on, so their neighbours' counts and shares take in part of that weight.", "These states are calculated without spin–orbit coupling, which would split Hf 5d and Te 5p.", "The remaining notes are on the crystal's structure and ground state.", "Without spin–orbit coupling, a narrow gap in r²SCAN+rVV10 of a compound of Sb, Te, Hg or Tl can be too wide as well as too narrow.", "With spin–orbit coupling a gap in r²SCAN+rVV10 is usually too narrow, so it needn't be nearer the real one than the gap without."], "values": {"filled_shells": {"Hf 5d": {"electrons_per_atom": 2.7, "centre_eV": null, "lower_mark_eV": null, "upper_mark_eV": -1.3}, "Te 5s": {"electrons_per_atom": 1.8, "centre_eV": -10.58, "lower_mark_eV": -11.2, "upper_mark_eV": -9.3}, "Te 5p": {"electrons_per_atom": 4.8, "centre_eV": -2.11, "lower_mark_eV": -3.7, "upper_mark_eV": -0.7}}, "shares_within_0.3_eV_of_the_valence_band_top_percent": {"Te 5p": 94, "Hf 5d": 4, "the rest": 2}, "shares_within_0.3_eV_of_the_conduction_band_bottom_percent": {"Hf 5d": 76, "Te 5p": 12, "Te 5s": 1, "the rest": 11}, "shares_of_the_highest_filled_state_percent": {"Te 5p": 97, "Hf 5d": 1, "the rest": 1}, "shares_of_the_lowest_empty_state_percent": {"Hf 5d": 72, "Te 5p": 9, "Te 5s": 3, "the rest": 17}}, "structure": {"cell": {"a": 7.418, "b": 12.875, "c": 7.749, "beta": 108.75}, "sites": [["Na", "2a", 0, 0, 0], ["Na", "2d", 0, 0.5, 0.5], ["Na", "4g", 0, 0.3451, 0], ["Hf", "4h", 0, 0.1696, 0.5], ["Te", "4i", 0.2157, 0, 0.7223], ["Te", "8j", 0.2434, 0.1798, 0.2722]], "relaxed_in": "r²SCAN+rVV10", "starting_structure": "a calculated one, made by putting other elements into a structure from the Materials Project or the Crystallography Open Database and relaxing it with the learned potential PET-OMat"}, "ground_state": {"method": "r²SCAN+rVV10", "program": "our DFT code", "energy_above_hull_meV_per_atom": 0, "magnetic_order": "none"}, "notes_on_the_results": {"notes": ["Part of Hf 5d lies far down, among the s bands, which pull its lower mark down to −8.3 eV, and can pull its centre too, which comes out at −2.85 eV, so neither is given as a value."]}, "run_times": {"this_property": ["Our DFT code, r²SCAN+rVV10 single point with density of states (12 atoms, 4×4×4 k-mesh, 648-point k-mesh for the density of states): 58 s on 16 vCPUs (Intel Xeon)."]}}